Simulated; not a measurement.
{"formula": "C6H10O6", "space_group": "C2", "property": "Bader charges", "method": {"name": "r²SCAN+rVV10, with Bader's analysis of the density", "program": "our DFT code", "known_error": "In our tests on over 100 crystals, our DFT code's and VASP's mean charges of an element differed by 0.01 e in the median, and by about 0.3 e at most, in perchlorates, where our DFT code's match a calculation with all the electrons."}, "notes": ["Sites are numbered by element in the order of the structure's list, and are given only where an element's atoms differ by 0.05 e or more.", "A Bader charge is not an oxidation state: in a salt it's usually smaller, and in an alloy it also counts how the atoms share the space.", "Our own script averages the atoms' charges, and gives any maximum of the density on a bond between two like atoms of a non-metal or metalloid to those atoms.", "The remaining notes are on the crystal's structure and ground state.", "In a crystal of molecules, the gap in r²SCAN+rVV10 was typically 35 to 45% narrower than by G₀W₀ in our tests."], "values": {"mean_charges_e": {"C": 0.91, "H": 0.18, "O": -1.21}, "charges_of_unlike_sites_e": {"C1": 0.55, "C2": 0.47, "C3": 1.7, "H1": 0.12, "H2": 0.03, "H3": 0.05, "H4": 0.66, "H5": 0.04, "O1": -1.13, "O2": -1.24, "O3": -1.25}, "mean_basin_volumes_Å3": {"C": 6.6, "H": 5.5, "O": 15.6}}, "structure": {"cell": {"a": 14.777, "b": 4.208, "c": 6.864, "beta": 117.64}, "sites": [["C", "4c", 0.0498, 0, 0.1073], ["C", "4c", 0.1122, 0.8133, 0.4695], ["C", "4c", 0.14, 0.9867, 0.0582], ["H", "4c", 0.0546, 0.2314, 0.186], ["H", "4c", 0.0871, 1.033, 0.5152], ["H", "4c", 0.1023, 0.6161, 0.5607], ["H", "4c", 0.1976, 0.2252, 0.8989], ["H", "4c", 0.1929, 0.8342, 0.5101], ["O", "4c", 0.0501, 0.7488, 0.242], ["O", "4c", 0.1328, 0.1988, 0.9125], ["O", "4c", 0.2115, 0.8026, 0.1529]], "relaxed_in": "r²SCAN+rVV10", "starting_structure": "a measured one from the Crystallography Open Database"}, "ground_state": {"method": "r²SCAN+rVV10", "program": "our DFT code", "energy_above_hull_meV_per_atom": 216, "magnetic_order": "none"}, "notes_on_the_results": {"notes": ["The remaining notes are on the crystal's structure and ground state.", "Its volume ends 7% smaller than in the measured structure from which it began. The calculation leaves out thermal and zero-point expansion."]}, "run_times": {"this_property": ["Our DFT code, r²SCAN+rVV10 single point with Bader charges (22 atoms, 192 k-points): 10 s on 16 vCPUs (AMD EPYC)."]}}